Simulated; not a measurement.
{"formula": "SrMgSnCl6", "space_group": "P4_2nm", "property": "Bader charges", "method": {"name": "r²SCAN+rVV10, with Bader's analysis of the density", "program": "our DFT code", "known_error": "In our tests on over 100 crystals, our DFT code's and VASP's mean charges of an element differed by 0.01 e in the median, and by about 0.3 e at most, in perchlorates, where our DFT code's match a calculation with all the electrons."}, "notes": ["A Bader charge is not an oxidation state: in a salt it's usually smaller, and in an alloy it also counts how the atoms share the space.", "Our own script averages the atoms' charges, and gives any maximum of the density on a bond between two like atoms of a non-metal or metalloid to those atoms.", "The values leave out spin–orbit coupling.", "The remaining notes are on the crystal's structure and ground state.", "The gap of a halide in r²SCAN+rVV10 is typically 25 to 35% too narrow, by our tests.", "With spin–orbit coupling a gap in r²SCAN+rVV10 is usually too narrow, so it needn't be nearer the real one than the gap without."], "structure": {"cell": {"a": 6.397, "c": 12.437}, "sites": [["Sr", "2a", 0, 0, 0], ["Mg", "2a", 0, 0, 0.3337], ["Sn", "2a", 0, 0, 0.6676], ["Cl", "4c", 0.1852, 0.1852, 0.4836], ["Cl", "4c", 0.1892, 0.1892, 0.1861], ["Cl", "4c", 0.2192, 0.2192, 0.8323]], "relaxed_in": "r²SCAN+rVV10", "starting_structure": "a calculated one from the Alexandria database"}, "values": {"mean_charges_e": {"Sr": 1.64, "Mg": 1.75, "Sn": 1.38, "Cl": -0.79}, "mean_basin_volumes_Å3": {"Sr": 18.9, "Mg": 5.6, "Sn": 22.6, "Cl": 34.4}}, "ground_state": {"method": "r²SCAN+rVV10", "program": "our DFT code", "energy_above_hull_meV_per_atom": 78, "magnetic_order": "none"}, "run_times": {"this_property": ["Our DFT code, r²SCAN+rVV10 single point with Bader charges (18 atoms, 72 k-points): 68 s on 4 vCPUs (Intel Xeon)."]}}